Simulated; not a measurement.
{"formula": "LiNO3", "space_group": "R-3c", "property": "relaxed structure and ground state", "method": {"name": "PBEsol", "program": "dft", "in_general": "The crystal is relaxed with density functional theory in a plane-wave PAW code, using PBEsol, a GGA functional, with spin. DFT starts from a learned potential's guess (PET-MAD or PET-OMat) where that lies near the starting structure, and from the starting structure too where the guess goes far. A few collinear magnetic orders are tried wherever a moment survives, and the relaxation keeps the starting symmetry unless such an order lowers it. All this is at 0 K, for perfectly ordered crystals, without zero-point energy, spin–orbit coupling, a Hubbard U or long-range dispersion forces."}, "values": {"volume_Å3_per_atom": 9.5, "density_g_per_cm3": 2.41, "formation_energy_eV_per_atom": -1.084, "band_gap_eV": 3.11, "least_direct_gap_eV": 3.47, "magnetic_order": "none"}, "structure": {"cell": {"a": 4.691, "c": 14.954}, "sites": [["Li", "6b", 0, 0, 0], ["N", "6a", 0, 0, 0.25], ["O", "18e", 0.2672, 0, 0.25]], "relaxed_in": "PBEsol", "starting_structure": "a calculated one from the Materials Project", "before_relaxation": {"space_group": "R-3c", "cell": {"a": 4.655, "c": 14.836}, "sites": [["Li", "6b", 0, 0, 0], ["N", "6a", 0, 0, 0.25], ["O", "18e", 0.2702, 0, 0.25]]}}, "notes_on_the_results": {"notes": ["Relaxed LiNO₃: space group R-3c, 10 atoms in the primitive cell, 9.50 Å³ per atom, 2.41 g/cm³", "Neighbours: Li has 6 O at 2.14 Å [LiO₆ octahedron]. N has 3 O at 1.25 Å. O has 1 N at 1.25 Å and 2 Li at 2.14 Å. The shortest Li–Li distance is 3.68 Å.", "Formation energy: −1.084 eV per atom, from bcc Li (space group Im-3m), N₂ molecules and O₂ molecules.", "Magnetism: no moments survive from a start with parallel spins.", "Band gap (PBEsol): 3.11 eV, indirect, from a point near k = (0.24, 0.38, 1) to a point near k = (0, 0, 0.68). The least direct gap is 3.47 eV, at the zone-boundary point k = (0, 0.5, 1). Here k is in the reciprocal axes of the conventional cell."]}, "run_times": {"this_calculation": ["PBEsol single point, 2 runs (10 atoms): 3 s (108 k-points, spin-polarised) and 3 s (448 k-points) on 4 vCPUs (AMD EPYC).", "PBEsol relaxation (10 atoms, 108 k-points, 5 steps): 4 s on 4 vCPUs (AMD EPYC).", "PBEsol single point with band energies, 3 runs (10 atoms, 108 k-points): from 3 s (bands at 25 k-points) to 4 s (bands at 57 k-points) on 4 vCPUs (AMD EPYC), summing to 11 s.", "Together these used 84 vCPU-seconds."]}}